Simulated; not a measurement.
{"formula": "Tl2CeAg2S4", "space_group": "C2/m", "property": "band gap under pressure", "method": {"name": "r²SCAN+rVV10, from cells of slightly less and more volume with the shape and atoms relaxed, at 0 K", "program": "dft", "known_error": "In our tests of r²SCAN on nine mostly stiff crystals without moments, the gap's dE/d ln V was on average 1.0 eV from the measured one and its dE/dP 7 meV per GPa, though a soft crystal's error per GPa can be many times that."}, "notes": ["The slopes leave out spin–orbit coupling, which can change them.", "The remaining notes are on the crystal's structure and ground state.", "r²SCAN leaves the 4f electron of trivalent Ce at the Fermi level, which can make an insulator a metal. A partly filled 4f shell has several states in r²SCAN, and a calculation can end in one that is up to 0.1 eV per atom above the lowest.", "r²SCAN+rVV10 puts Cu's and Ag's filled d levels too high, so such a compound's gap is typically 0.6 to 1.1 eV too narrow, and can close.", "With spin–orbit coupling a gap in r²SCAN+rVV10 is usually too narrow, so it needn't be nearer the real one than the gap without."], "caution": "The crystal's structure or ground state is in some doubt; see the notes after the results.", "structure": {"cell": {"a": 14.923, "b": 4.122, "c": 7.552, "beta": 111.33}, "sites": [["Tl", "4i", 0.1377, 0, 0.5678], ["Ag", "4i", 0.3209, 0, 0.0211], ["Ce", "2a", 0, 0, 0], ["S", "4i", 0.1961, 0, 0.198], ["S", "4i", 0.4935, 0, 0.2384]], "relaxed_in": "r²SCAN+rVV10", "starting_structure": "a calculated one from the Alexandria database"}, "values": {"gap_slope_with_pressure_meV_per_GPa": 23.8, "gap_slope_with_log_volume_eV": -1.08, "least_direct_gap_slope_with_log_volume_eV": -1.25, "hydrostatic_bulk_modulus_GPa": 45.5}, "ground_state": {"method": "r²SCAN+rVV10", "program": "dft", "energy_above_hull_meV_per_atom": 0, "band_gap_eV": 0.75, "band_gap_with_spin_orbit_eV": 0.62, "magnetic_order": "none"}, "notes_on_the_results": {"notes": ["With 2% less and more volume (steps of 0.02 in ln V), and the shape and atoms relaxed, the pressure changes by +0.96 and −0.86 GPa, which is a bulk modulus of 45.5 GPa. Each 1% of volume changes a by 0.27%, b by 0.24% and c by 0.51%, and the angles too.", "The r²SCAN+rVV10 gap changes by +23 meV when squeezed and by −20 meV when stretched, so dE/d ln V is −1.08 eV and dE/dP is 23.8 meV per GPa.", "The least direct gap changes by +26 meV when squeezed and by −24 meV when stretched, so its dE/d ln V is −1.25 eV and its dE/dP is 27.4 meV per GPa.", "The remaining notes are on the crystal's structure and ground state.", "Its Ce comes out tetravalent, with no moment, which is doubtful in a compound without N, O, F or Cl: in our tests Ce was trivalent in all 30 such compounds that had a gap and a measured structure, though most of their formulas ask for that. So the real crystal, if it exists, may have moments on Ce, and then a narrower gap or none, whatever the method's usual error."]}, "run_times": {"this_property": ["r²SCAN+rVV10 relaxation in a fixed cell, 9 runs (9 atoms, 200 k-points): from 11 s (1 step) to 19 s (4 steps) on 16 vCPUs (Intel Xeon), summing to 2.2 min.", "r²SCAN+rVV10 single point with band energies, 3 runs (9 atoms): from 7 s (120 k-points, bands at 35 k-points) to 9 s (108 k-points, bands at 45 k-points) on 16 vCPUs (Intel Xeon), summing to 24 s.", "Together these used 42 vCPU-minutes."]}}